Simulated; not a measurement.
{"formula": "CdBeS2", "space_group": "Pna2_1", "property": "point defect", "of": {"defect": "interstitial H"}, "method": {"name": "DD-RSH-CAM supercell at one k-point, with the atoms held where r²SCAN left them after a search in PBEsol, and corrected for its size", "program": "VASP 6.6.1, with our DFT code for the band gap and the permittivities, and pydefect 0.10.1 for the correction", "known_error": "Hydrogen's levels were 0.13 eV from measured ones on average in eight semiconductors, though in wide gaps it came out deep where a shallow state is also seen."}, "notes": ["Charges from +1 to −1 were calculated, in a supercell of 64 atoms whose images lie 11.8 Å apart. There, at one mean-value k-point, away from Γ, VASP relaxed twelve defect structures with PBEsol, and then, with r²SCAN, the best at each charge that the defect held. A relaxation stops, often at its first step in the second functional, once it is predicted to gain under 4 meV more in the first or 8 meV in the second, and that gain is counted. One that runs out of steps may have up to 50 meV left. The size correction (after Kumagai and Oba) uses a static permittivity of 8.5 to 9.1 by axis.", "VASP then ran DD-RSH-CAM on four of the defect's structures and on the perfect cell, with the atoms held. Those are the states that were stable in r²SCAN or might become so, and the hybrid hasn't tested any other charge. The valence-band top is the perfect cell's highest level, moved by r²SCAN's step from its k-point to the true top, and the gap of 4.1 eV is DD-RSH-CAM's by our DFT code. DD-RSH-CAM's share of exact exchange falls from 100% at short range to 19% at long range, which is the inverse of the crystal's electronic permittivity, and is half way between at 0.4 Å.", "Only its likeliest places were calculated, so a lower one may have been missed. Only the nearest neighbours are listed, so longer bonds may be left out.", "The remaining notes are on the crystal's structure and ground state.", "The gap in r²SCAN is typically 20 to 30% too narrow, by our tests."], "structure": {"cell": {"a": 6.443, "b": 7.657, "c": 6.196}, "sites": [["Cd", "4a", 0.0892, 0.1223, 0], ["Be", "4a", 0.0707, 0.6257, 0.0008], ["S", "4a", 0.0502, 0.596, 0.6592], ["S", "4a", 0.1111, 0.1543, 0.5927]], "relaxed_in": "r²SCAN", "starting_structure": "a calculated one from the Alexandria database"}, "values": {"host_band_gap_eV": 4.15, "stable_charges": [1, -1], "transition_levels": [{"charges": "+1/-1", "above_valence_band_eV": 2.61, "below_conduction_band_eV": 1.53}]}, "ground_state": {"method": "r²SCAN", "program": "our DFT code", "energy_above_hull_meV_per_atom": 31, "magnetic_order": "none"}, "notes_on_the_results": {"notes": ["As the Fermi level rises through the gap, the defect's charge goes from +1 to −1. (+1/−1) lies 2.61 eV above the valence-band top and 1.53 eV below the conduction-band bottom. It takes more than one electron at once (negative U), and there the charge 0 lies 0.67 eV higher.", "Counting from the valence-band top, the study from r²SCAN's energies, in HSE06's gap of 3.6 eV, has (+1/−1) at 2.20 eV. That puts (+1/−1) 1.40 eV below HSE06's conduction-band bottom.", "At a charge of +1, it has 1 S at 1.35 Å, and one Cd atom has moved 0.8 Å away from it. At a charge of −1, it has 1 Be at 1.41 Å and 1 Cd at 2.06 Å, and one Be atom has moved 1.0 Å towards it."]}, "run_times": {"this_property": ["Our DFT code, r²SCAN DFPT permittivity and Born charges with their ground state (16 atoms, 36 k-points, further k-points of its own for the field's response): 21 s on 16 vCPUs (AMD EPYC).", "Our DFT code, RPA@r²SCAN dielectric matrix at one q-point with its ground state (16 atoms, 2 k-points, 1,275 empty bands, 150 eV screening cutoff): 27 s on 16 vCPUs (AMD EPYC).", "Our DFT code, DD-RSH-CAM single point (16 atoms, 3×3×3 k-mesh): 47 s on 16 vCPUs (AMD EPYC).", "Our DFT code, r²SCAN single point (16 atoms, 36 k-points): 12 s on 4 vCPUs (AMD EPYC).", "Our DFT code, HSE06 single point (16 atoms, 3×3×3 k-mesh): 41 s on 16 vCPUs (AMD EPYC).", "Our DFT code, r²SCAN single point with band energies (16 atoms, 64 k-points, bands at 4 k-points): 17 s on 4 vCPUs (AMD EPYC).", "Our DFT code, r²SCAN DFPT Γ-point phonons, permittivity and Born charges with their ground state (16 atoms, 36 k-points, further k-points of its own for the field's response): 2.8 min on 4 vCPUs (Intel Xeon 6975P-C).", "pydefect, finite-size charge corrections, 19 runs: 1 to 3 s each on 4 vCPUs, summing to 40 s.", "Its runs, timed or not, include those on the perfect crystal, and the semilocal search for the defect's structures."]}}